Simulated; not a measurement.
{"formula": "SrCu9Ge4", "space_group": "I4/mcm", "property": "electric field gradients and quadrupole couplings", "method": {"name": "r²SCAN", "program": "dft", "known_error": "In our tests on 74 crystals, 83 quadrupole couplings of various elements lay typically 10% from the measured ones, and within 25% four times in five, though small ones can be far off."}, "notes": ["The gradients are for atoms at rest. Vzz is the tensor's principal value of largest size. A coupling is the size of eQVzz/h, for the isotope's tabulated quadrupole moment Q (Stone, IAEA, INDC(NDS)-0833, 2021). A site's number counts its element's sites in the structure's order."], "caution": "Some of these results are doubtful; see the notes after them.", "structure": {"cell": {"a": 8.225, "c": 11.858}, "sites": [["Sr", "4a", 0, 0, 0.25], ["Cu", "4d", 0, 0.5, 0], ["Cu", "16k", 0.0622, 0.2033, 0], ["Cu", "16l", 0.1174, 0.6174, 0.3216], ["Ge", "16l", 0.1788, 0.6788, 0.1211]], "relaxed_in": "r²SCAN", "starting_structure": "a measured one from the Crystallography Open Database"}, "values": {"sites": {"Sr": {"Vzz_1e21_V_per_m2": -1.12, "asymmetry": 0.0, "isotope": "87Sr", "quadrupole_coupling_size_MHz": 8.24, "highest_NQR_line_MHz": 1.37}, "Cu1": {"Vzz_1e21_V_per_m2": -3.5, "asymmetry": 0.48, "Vzz_axis": "at right angles to c", "isotope": "63Cu", "quadrupole_coupling_size_MHz": 18.6, "highest_NQR_line_MHz": 9.66}, "Cu2": {"Vzz_1e21_V_per_m2": -3.06, "asymmetry": 0.16, "Vzz_axis": "at right angles to c", "isotope": "63Cu", "quadrupole_coupling_size_MHz": 16.3, "highest_NQR_line_MHz": 8.17}, "Cu3": {"Vzz_1e21_V_per_m2": -1.64, "asymmetry": 0.78, "Vzz_axis": "at 41° to its shortest bond (to Ge)", "isotope": "63Cu", "quadrupole_coupling_size_MHz": 8.73, "highest_NQR_line_MHz": 4.78}, "Ge": {"Vzz_1e21_V_per_m2": 6.07, "asymmetry": 0.79, "isotope": "73Ge", "quadrupole_coupling_size_MHz": 28.8, "highest_NQR_line_MHz": 4.54}}}, "ground_state": {"method": "r²SCAN", "program": "dft", "energy_above_hull_meV_per_atom": 0, "magnetic_order": "none"}, "notes_on_the_results": {"notes": ["By Löwdin's projections, Cu1's d orbitals hold 9.76 electrons, and dxy + dx²−y² − (dxz + dyz)/2 − dz² is −0.06, with z along the axis of Vzz; Cu2's d orbitals hold 9.74 electrons, and dxy + dx²−y² − (dxz + dyz)/2 − dz² is −0.06, with z along the axis of Vzz; Cu3's d orbitals hold 9.74 electrons, and dxy + dx²−y² − (dxz + dyz)/2 − dz² is +0.01, with z along the axis of Vzz. These counts move charge from anions to cations, so they compare only between sites with like neighbours, and to about 0.03 electron. A positive imbalance makes Vzz more positive, but uneven p orbitals, which aren't counted, often outweigh it.", "At Sr and Ge, a coarser mesh of k-points may change the gradient by up to a quarter, or by 0.04 × 10²¹ V/m² where it is small."]}, "run_times": {"this_property": ["r²SCAN single point with electric field gradients (28 atoms, 245 k-points): 27 s on 16 vCPUs (AMD EPYC).", "r²SCAN single point with electric field gradients (28 atoms, 5×5×5 k-mesh): 50 s on 4 vCPUs (AMD EPYC).", "r²SCAN single point (28 atoms, 6×6×6 k-mesh): 41 s on 16 vCPUs (AMD EPYC).", "Together these used 21 vCPU-minutes."]}}